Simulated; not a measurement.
{"formula": "Ti2GeO6", "space_group": "Ibam", "property": "band gap under pressure", "method": {"name": "r²SCAN, from cells of slightly less and more volume with the shape and atoms relaxed, at 0 K", "program": "dft", "known_error": "In our tests of r²SCAN on nine mostly stiff crystals without moments, the gap's dE/d ln V was on average 1.0 eV from the measured one and its dE/dP 7 meV per GPa, though a soft crystal's error per GPa can be many times that."}, "notes": ["The remaining notes are on the crystal's structure and ground state.", "In a wide-gap oxide of Ti, V, Nb, Ta, Mo or W, the gap in r²SCAN is typically 0 to 15% below the measured edge of absorption, by our tests."], "caution": "Some of these results are doubtful; see the notes after them.", "structure": {"cell": {"a": 5.346, "b": 11.778, "c": 9.852}, "sites": [["Ti", "8j", 0.2305, 0.335, 0], ["Ge", "4a", 0, 0, 0.25], ["O", "8j", 0.0996, 0.7023, 0], ["O", "16k", 0.1903, 0.0852, 0.3502]], "relaxed_in": "r²SCAN", "starting_structure": "a calculated one from the Alexandria database"}, "values": {"gap_slope_with_pressure_meV_per_GPa": 174, "gap_slope_with_log_volume_eV": -1.01, "least_direct_gap_slope_with_log_volume_eV": -1.3, "hydrostatic_bulk_modulus_GPa": 5.8}, "ground_state": {"method": "r²SCAN", "program": "dft", "energy_above_hull_meV_per_atom": 119, "band_gap_eV": 4.43, "magnetic_order": "none"}, "notes_on_the_results": {"notes": ["With 2% less and more volume (steps of 0.02 in ln V), and the shape and atoms relaxed, the pressure changes by +0.14 and −0.10 GPa, which is a bulk modulus of 5.8 GPa. Each 1% of volume changes a by 0.69%, b by 0.28% and c by 0.03%.", "The r²SCAN gap changes by +20 meV when squeezed and by −21 meV when stretched, so dE/d ln V is −1.01 eV and dE/dP is 174.4 meV per GPa.", "The least direct gap changes by +27 meV when squeezed and by −25 meV when stretched, so its dE/d ln V is −1.30 eV and its dE/dP is 224.6 meV per GPa.", "A small strain leads to a lower energy, so the structure may be unstable, and these results are for it with its symmetry kept.", "The remaining notes are on the crystal's structure and ground state.", "The crystal's relaxation began in space group C2/c with 18 atoms in the primitive cell, and ended within 0.03 Å of the higher symmetry of space group Ibam."]}, "run_times": {"this_property": ["r²SCAN relaxation in a fixed cell, 7 runs (18 atoms, 144 k-points): from 8 s (1 step) to 33 s (6 steps) on 16 vCPUs (AMD EPYC), summing to 2.6 min.", "r²SCAN single point with band energies, 3 runs (18 atoms, 36 k-points, bands at 62 k-points): 7 to 9 s each on 16 vCPUs (AMD EPYC), summing to 25 s.", "Together these used 48 vCPU-minutes."]}}